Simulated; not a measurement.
{"formula": "Pd9CuGa2", "space_group": "P4/mmm", "property": "optical response and colour of a metal", "method": {"name": "r²SCAN", "program": "dft", "known_error": "In our tests on 21 metals, its reflectance near 633 nm missed the measured one by 4 percentage points in the median, but by 19 to 28 in copper, TiN and AuAl₂, and in an earlier test by 38 in VN."}, "notes": ["The spectrum is that of independent particles, without local fields or spin–orbit coupling. The free electrons' damping isn't calculated, but taken as 0.1 eV. The transitions between bands are smeared by 0.1 eV, and their lifetimes, which would smooth peaks and dips, are left out.", "A reflectance is a flat surface's at normal incidence, and the colour is that of its mirror reflection in daylight. They and ε are means over polarisations. The film is free-standing and has that mean ε, and the sunlight is AM1.5G. The sphere is far smaller than the wavelength, and a value for a range is a mean over photon energy.", "The lowest plasmon is taken as the first energy at which ε₁ rises through zero with an ε₂ under 2, or under 5 if that zero is sharp."], "structure": {"cell": {"a": 3.902, "c": 11.414}, "sites": [["Pd", "1a", 0, 0, 0], ["Pd", "2e", 0, 0.5, 0.5], ["Pd", "2g", 0, 0, 0.3321], ["Pd", "4i", 0, 0.5, 0.1654], ["Cu", "1c", 0.5, 0.5, 0], ["Ga", "2h", 0.5, 0.5, 0.3321]], "relaxed_in": "r²SCAN", "starting_structure": "a calculated one from the Alexandria database"}, "values": {"unscreened_plasma_energy_of_free_electrons_eV": 3.96, "least_unscreened_plasma_energy_over_polarisations_eV": 3.84, "polarisation_of_plasmon_and_onset": "none, as they are those of the mean ε", "lowest_plasmon_eV": null, "interband_onset_eV": null, "reflectance_percent": {"450 nm": 56, "550 nm": 64, "633 nm": 65, "650 nm": 65}, "permittivity_at_633_nm": {"ε1": -10, "ε2": 20}, "interband_ε2": {"0.5 eV": 130, "0.75 eV": 76, "1 eV": 42, "1.25 eV": 30, "1.5 eV": 29, "2 eV": 20, "3 eV": 12, "5 eV": 6.4}, "plasmonic_quality_−ε1/ε2_at_633_nm": 0.49, "colour_CIELAB": {"L*": 84, "a*": -2, "b*": 6, "C*": 6}, "sunlight_absorbed_by_an_opaque_piece_percent": 32, "daylight_through_a_10_nm_film_percent": 23, "width_of_hyperbolic_range_eV": 0.0, "absorption_of_a_small_sphere_in_water_um2_per_um3": {"400 to 700 nm": 17, "700 to 1350 nm": 4.1}, "mean_interband_ε2_from_800_to_2500_nm": 54}, "ground_state": {"method": "r²SCAN", "program": "dft", "energy_above_hull_meV_per_atom": 63, "magnetic_order": "none"}, "notes_on_the_results": {"notes": ["The free electrons' plasma energy is 3.96 eV (4.0 across c and 3.8 along c). The mean ε₁ first rises through zero at 7.78 eV, but with an ε₂ of 3.1 that is too damped to count as a plasmon. With such a loss a zero counts only if its width is under a fifth of its energy, and this one's width is more than that energy. The mean ε has no plasmon up to 24 eV.", "The mean ε₂ of the transitions between bands is already over 1 at 0.3 eV, the lowest energy that is looked at, so no onset is given.", "The absorption of a small sphere of it in water has no strong, clear peak between 0.5 and 5 eV, but rises to 80 μm² per μm³ by 5 eV. The sphere's plasmon needs ε₁ near −3.5 and a small ε₂.", "From 7.58 eV to 7.88 eV, ε₁ is negative for one polarisation and positive for another. But to count as hyperbolic it has to be larger in size than ε₂ in both, and no such range is 0.05 eV wide. Within that stretch it comes nearest at 7.82 eV, where ε is 0.04 + 3.1i across c and −0.04 + 3.0i along c."]}, "run_times": {"this_property": ["r²SCAN single point with independent-particle optics (12 atoms, 384 k-points, 192-point k-mesh for the optics, 205 bands, k·p interpolation between the k-points): 4.6 min on 4 vCPUs (Intel Xeon)."]}}